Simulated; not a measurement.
{"film": "amorphous In–Ga–Zn oxide (In:Ga:Zn = 1:3:2)", "defect": "one added H", "method": "Plane-wave PAW DFT in VASP 6.6.1, with the potentials In_d, Ga_d_GW, Zn, O and H, at 450 eV, in a periodic amorphous cell of about 72 metal atoms, made self-consistent at the one k-point (¼, ¼, ¼). Each run begins with a rough one in PBEsol, which in a charged cell gives a BRMIX warning, as it starts from neutral atoms. Every run is a single point at a structure that r²SCAN relaxed in our DFT code, in a cell that a learned potential had quenched. A defect's structure is a minimum from a search about one site. It needn't be the lowest there, nor its charge the stable one. The cell has one defect for about 100 O, and a uniform background cancels any charge. Its O are matched to the perfect film's by the least movement, which also names any vacant site, and a distance from the defect is from the nearest of that site and its H. r²SCAN and LAK are meta-GGAs, and HSE06 is a screened hybrid. A quadrupole coupling, as NMR sees it, is C_Q = eQV_zz/h, where V_zz is the largest principal value in size of the electric field gradient at the nucleus, with the atoms at rest and no spin. η is that tensor's asymmetry, from 0 to 1, and near 1 the sign of C_Q means little. Q is 2.85783 for ²H, −25.58 for ¹⁷O, 772 for ¹¹⁵In, 107 for ⁷¹Ga and 122 for ⁶⁷Zn, in mb (Pyykkö, Mol. Phys. 116, 1328, 2018), the last good to 8%. The cores are frozen, so their polarisation is left out. The atoms described are any H, any hydroxyl's O, the nearest metal to any H on metal and, where electrons are trapped, the nearby metal or pair of metals whose spheres gain most s electrons in r²SCAN. Beside an H, those must also match the metals that hold the electrons in our DFT code. If that leaves no O or no metal, the most changed one is added, which is that within 4 Å whose 1s level the defect moves most, up or down. In, Ga and Zn count as bonded to O within 2.65, 2.35 and 2.5 Å, and to H within 2.45, 2.2 and 2.25, and H to O within 1.3.", "film's_making": "The film is modelled by 8 cubic, periodic and stoichiometric cells of 168 atoms, with no surface and no hydrogen of their own. A learned potential cooled each from a melt, at 10 K/ps from 1,900 to 700 K, at no pressure. r²SCAN relaxed the cells to zero pressure, though a cube keeps a shear stress of about 1 GPa, and aged them: it put a vacancy (neutral, and +2) or a proton at each O, or a hydride beside each metal atom, relaxed, undid that and relaxed again, and kept any form that was over 0.04 eV lower with no O–O or metal–metal bond. A wider search can still find lower ones. A sputtered or ALD film isn't made so, and its structure may differ.", "known_errors": "Against PySCF's r²SCAN with all electrons in 11 small molecules, the gradients at In, Ga and Zn were on average 10 to 12% too small with the usual potentials, and 2 to 4% with semicore ones, which free the next s and p shells. With either they were about 4% too small at O, and 3% too large at H. In four cells of amorphous InGaZnO₄, semicore potentials raised In's by 10%, Ga's by 9% and Zn's by 4%. No value here is corrected for that. In five defects' cells with the usual potentials, a cutoff of 600 eV or four k-points moved an element's in r²SCAN by under 1% on average. No larger cell was tried, and no second code has repeated a film.", "lab_check": "Against seven measured couplings of Zn, Ga and O in crystalline oxides and hydroxides, r²SCAN's median miss was 20%, which misses our bar of 15%, LAK's 20% and HSE06's 18%. r²SCAN's were 20 to 26% too small at three Ga, 43% at the one Zn, and up to 17% too large at three O. With semicore potentials, which we tried afterwards, its median miss was 18%. We found none at In or H, or in a film.", "series": "Quadrupole couplings: added H atoms in amorphous In–Ga–Zn oxide (In:Ga:Zn = 1:3:2)", "cell": {"name": "cell 6, site 122", "atoms_with_no_defect": "In12 Ga36 Zn24 O96", "side_Å": 12.77, "film's_density_g/cm³": 5.48}, "charge": "+1", "hydrogen_is": "a hydroxyl", "atoms_within_4_Å_of_the_defect_or_described_below,_by_their_numbers_in_this_cell,_xyz_in_Å": "H 168: 0.00 0.00 0.00; O 112: 0.97 -0.06 -0.24; O 81: -1.58 -0.38 0.13; Ga 34: 0.73 -1.43 -1.61; Zn 54: -1.18 -0.44 2.07; Zn 71: 2.11 -0.27 1.38; O 87: 0.48 0.65 2.46; Zn 48: 1.33 1.56 -1.72; Ga 13: -2.66 0.72 -0.87; O 108: 0.82 -0.02 -2.81; O 122: -0.87 -2.27 -1.89; Zn 50: -2.37 -1.99 -0.61; O 88: -0.52 -2.32 2.23; O 105: -2.00 2.32 -1.39; Ga 30: 0.34 2.56 2.33; O 142: -1.05 3.14 1.29; O 115: 1.87 -2.82 -1.27; Ga 32: -0.91 3.46 -0.53; O 111: 0.75 3.30 -1.30; O 117: 3.61 -1.33 0.26; O 121: -2.52 0.92 2.80; O 94: -2.75 0.14 -2.73", "about_this_form": ["The film doesn't go back once this defect is undone, so its changes include a lasting rearrangement."], "nuclei": [{"nucleus": "²H of atom 168", "is": "a hydroxyl's H", "neighbours_(and_how_many_O_each_metal_has)": "nearest O at 1.003 and 1.63 Å; its O has Ga at 1.95 Å (4 O), Zn at 2.00 Å (5 O), Zn at 2.22 Å (4 O)", "C_Q_MHz": {"r²SCAN": 0.188, "LAK": 0.186, "HSE06": 0.189}, "η": {"r²SCAN": 0.05, "LAK": 0.06, "HSE06": 0.05}}, {"nucleus": "¹⁷O of atom 112", "is": "a hydroxyl's O", "neighbours_(and_how_many_O_each_metal_has)": "Ga at 1.95 Å (4 O), Zn at 2.00 Å (5 O), Zn at 2.22 Å (4 O); H at 1.003 Å", "from_the_defect_Å": 1.0, "in_the_perfect_film": "Ga at 1.87 Å (4 O), Zn at 1.95 Å (5 O), Zn at 2.12 Å (4 O), Zn at 2.15 Å (4 O)", "moved_from_there_Å": 0.19, "in_the_perfect_film_in_r²SCAN": {"C_Q_MHz": 2.61, "η": 0.84}, "C_Q_MHz": {"r²SCAN": -3.49, "LAK": -3.77, "HSE06": -3.52}, "η": {"r²SCAN": 0.88, "LAK": 0.78, "HSE06": 0.9}}, {"nucleus": "⁷¹Ga of atom 34", "is": "the most changed metal within 4 Å", "neighbours": "O at 1.83, 1.83, 1.85 and 1.95 Å; nearest metal Ga at 2.95 Å", "from_the_defect_Å": 2.27, "in_the_perfect_film": "O at 1.84, 1.85, 1.87 and 1.87 Å; nearest metal Zn at 2.91 Å", "moved_from_there_Å": 0.19, "in_the_perfect_film_in_r²SCAN": {"C_Q_MHz": 19.0, "η": 0.29}, "C_Q_MHz": {"r²SCAN": 26.0, "LAK": 26.1, "HSE06": 27.0}, "η": {"r²SCAN": 0.48, "LAK": 0.48, "HSE06": 0.48}}], "other_atoms_within_4_Å": {"columns": "the atom (and its neighbours), its distance from the defect in Å, C_Q in MHz in the perfect film in r²SCAN, the same here in r²SCAN, LAK and HSE06, and η here in r²SCAN", "rows": ["O 81 (GaZn2) 1.63 -3.47 3.99 3.84 4.07 0.85", "Zn 54 (4 O) 2.42 22.6 15.3 15.7 15.7 0.56", "Zn 71 (5 O) 2.54 -22.6 -16.2 -16.4 -16.7 0.51", "O 87 (Ga2Zn2) 2.59 3.21 1.73 1.70 1.81 0.84", "Zn 48 (4 O) 2.67 23.7 31.7 32.2 32.4 0.71", "Ga 13 (4 O) 2.90 -20.2 18.3 18.3 19.0 0.90", "O 108 (Ga2Zn) 2.93 4.54 4.49 4.21 4.67 0.83", "O 122 (Ga2Zn2) 3.08 -2.78 -3.00 -2.85 -3.12 0.79", "Zn 50 (4 O) 3.16 22.0 26.6 27.0 26.8 0.56", "O 88 (InGaZn) 3.26 6.60 6.40 5.98 6.64 0.45", "O 105 (Ga2Zn) 3.36 3.91 4.10 3.73 4.33 0.70", "Ga 30 (4 O) 3.48 12.9 15.5 15.5 16.3 0.33", "O 142 (Ga2Zn) 3.55 5.67 5.74 5.35 5.95 0.35", "O 115 (InGa2) 3.61 5.14 4.99 4.61 5.24 0.53", "Ga 32 (4 O) 3.61 7.5 -6.3 -6.2 -6.5 0.20", "O 111 (Ga2Zn) 3.62 4.75 4.94 4.68 5.08 0.37", "O 117 (InGaZn2) 3.86 -2.58 -2.44 -2.23 -2.61 0.94", "O 121 (Ga2Zn2, was Ga2Zn) 3.88 4.47 2.20 2.13 2.21 0.42", "O 94 (InGaZn2) 3.88 -2.82 -2.82 -2.75 -2.90 0.43"]}, "run_times": ["r²SCAN ground state, with core levels and field gradients, in VASP, 2 runs (168 to 169 atoms): 690 to 1,169 s each on 16 vCPUs (AMD EPYC).", "LAK ground state, with core levels and field gradients, in VASP (169 atoms): 907 s on 16 vCPUs (AMD EPYC).", "HSE06 ground state, with core levels and field gradients, in VASP (169 atoms): 3,822 s on 16 vCPUs (AMD EPYC)."]}